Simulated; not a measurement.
{"formula": "BaZrF6", "space_group": "Cmme", "property": "Seebeck coefficient against doping and temperature", "of": {"carriers": "electrons"}, "method": {"name": "Boltzmann equation at a constant relaxation time, on HSE06's bands with spin–orbit coupling, as our own script fitted them to its levels and r²SCAN's", "program": "The DFT code and BoltzTraP2 26.3.1", "known_error": "In our only tests with gaps over 1 eV in r²SCAN, on three oxides and TiCoSb, whose gaps reach 2.2 eV, it fell short of all 14 measured coefficients, typically by a third."}, "notes": ["BoltzTraP2 interpolated the bands from 92 k-points that symmetry leaves distinct, and misses further points near the edges by about 2 meV.", "Each mass is that of one parabolic band with as many electrons and the same conductivity or Seebeck coefficient.", "The values without an axis are for grains of all orientations side by side.", "While one sign of carrier conducts, the coefficient depends on how the relaxation time changes with energy, and not on its length. The second set of values has scattering in proportion to the density of states, which in doped crystals missed measurements by more, nearly always falling short, and sometimes had the wrong sign.", "Doping only moves the Fermi level in the static crystal's bands, which is crude at 10²¹ per cm³. Phonon drag and polarons are left out, and whether the crystal can be so doped or so heated isn't calculated.", "The remaining notes are on the crystal's structure and ground state.", "A real form can lie above another if it is made at high pressure or temperature. DFT can also misrank two forms, as r²SCAN puts rutile above anatase, and hcp Co above bcc.", "The gap of a halide in r²SCAN is typically 25 to 35% too narrow, by our tests."], "caution": "Some of these results are doubtful; see the notes after them.", "values": {"net_doping_per_cm3": [1e+18, 1e+19, 1e+20, 1e+21], "seebeck_coefficient_microvolt_per_K": {"300 K": [-763, -564, -366, -168], "600 K": [-810, -612, -413, -214], "900 K": [-842, -643, -445, -246]}, "seebeck_coefficient_with_scattering_by_density_of_states_microvolt_per_K": {"300 K": [-730, -532, -335, -148], "600 K": [-801, -603, -405, -209], "900 K": [-842, -643, -445, -248]}, "seebeck_coefficient_by_axis_microvolt_per_K": {"a": {"300 K": [-781, -583, -385, -185], "600 K": [-817, -618, -420, -218], "900 K": [-837, -638, -440, -239]}, "b": {"300 K": [-743, -545, -346, -146], "600 K": [-795, -597, -398, -200], "900 K": [-836, -638, -440, -243]}, "c": {"300 K": [-753, -554, -357, -169], "600 K": [-830, -632, -434, -238], "900 K": [-879, -681, -482, -286]}}, "conductivity_over_relaxation_time_1e18_per_ohm_m_s": {"300 K": [0.0031, 0.031, 0.3, 2.9], "600 K": [0.0024, 0.024, 0.23, 2.2], "900 K": [0.0019, 0.019, 0.19, 1.8]}, "conductivity_over_relaxation_time_by_axis_1e18_per_ohm_m_s": {"a": {"300 K": [0.0044, 0.044, 0.44, 4.5], "600 K": [0.0038, 0.038, 0.38, 3.7], "900 K": [0.0031, 0.031, 0.31, 3.0]}, "b": {"300 K": [0.0038, 0.038, 0.38, 3.4], "600 K": [0.0025, 0.025, 0.25, 2.3], "900 K": [0.002, 0.02, 0.2, 1.9]}, "c": {"300 K": [0.00089, 0.0089, 0.088, 0.79], "600 K": [0.00072, 0.0071, 0.071, 0.68], "900 K": [0.00067, 0.0067, 0.067, 0.66]}}, "fermi_level_above_the_conduction_band_bottom_eV": {"300 K": [-0.17, -0.11, -0.05, 0.02], "600 K": [-0.39, -0.27, -0.15, -0.02], "900 K": [-0.63, -0.45, -0.27, -0.08]}, "conductivity_mass_in_electron_masses": {"300 K": [9.2, 9.2, 9.3, 9.7], "600 K": [12, 12, 12, 13], "900 K": [15, 15, 15, 15]}, "seebeck_mass_in_electron_masses": {"300 K": [8.0, 8.0, 8.0, 7.2], "600 K": [5.8, 5.8, 5.8, 5.4], "900 K": [4.9, 4.9, 4.9, 4.7]}, "highest_power_factor_over_relaxation_time_1e10_W_per_m_K2_s": {"300 K": 8.3, "600 K": 10, "900 K": 11}, "doping_at_that_power_factor_per_cm3": {"300 K": 9e+20, "600 K": 1e+21, "900 K": 1e+21}, "seebeck_coefficient_at_that_power_factor_microvolt_per_K": {"300 K": -182, "600 K": -214, "900 K": -246}, "gap_of_these_bands_eV": 8.69}, "structure": {"cell": {"a": 7.626, "b": 11.514, "c": 5.464}, "sites": [["Ba", "4g", 0, 0.25, 0.4377], ["Zr", "4a", 0.25, 0, 0], ["F", "8m", 0, 0.0658, 0.1586], ["F", "16o", 0.1924, 0.1265, 0.7518]], "relaxed_in": "r²SCAN", "starting_structure": "a measured one from the Crystallography Open Database"}, "ground_state": {"method": "r²SCAN", "program": "dft", "energy_above_hull_meV_per_atom": 9, "magnetic_order": "none"}, "notes_on_the_results": {"notes": ["The electrons are so heavy that they may hop rather than move in bands, which the calculation assumes.", "The bands are r²SCAN's, corrected by a fit to HSE06's own levels at 38 k-points. Near the edges the fit misses a point that is left out of it by about 4 meV, on average.", "The bands have a gap of 8.69 eV, against a gap of 7.17 eV in r²SCAN with spin–orbit coupling.", "Within 0.3 eV of their bottom, the conduction bands have minima at the zone-boundary point k = (0, 1, 0) (one valley), at the zone-boundary point k = (0, 1, 0) (one valley, 0.26 eV higher) and at a point near k = (0.2, 0, 0.5) (2 valleys, 0.28 eV higher). Here k is in the reciprocal axes of the conventional cell. Valleys with a barrier of under 15 meV between them count as one.", "The highest power factor is sought among the dopings of 10¹⁷ to 10²¹ per cm³ that give the coefficient the carriers' own sign, and leave the Fermi level within 0.5 eV of the gap. At 600 and 900 K it is still rising at one of those limits.", "The remaining notes are on the crystal's structure and ground state.", "The crystal lies 9 meV per atom above another structure of this formula, a measured one (COD 2106543) in space group P2_1/c."]}, "run_times": {"this_property": ["r²SCAN+SOC single point with band energies, 4 runs (16 atoms, 48 k-points): from 10 s (bands at 8 k-points) to 36 s (bands at 82 k-points) on 16 vCPUs (AMD EPYC), summing to 77 s.", "Gaussian-process model of a hybrid's correction to the bands, 3 runs: 1 to 2 s each on 4 vCPUs (AMD EPYC), summing to 5 s.", "HSE06+SOC single point with band energies, 3 runs (16 atoms, 3×3×3 k-mesh, light settings): from 69 s (bands at 12 k-points) to 89 s (bands at 9 k-points) on 16 vCPUs (AMD EPYC), summing to 4.0 min.", "BoltzTraP2, band interpolation and Boltzmann transport (16 atoms, 23 bands, 92 irreducible k-points): 6 s on 4 vCPUs (AMD EPYC).", "BoltzTraP2, band interpolation and search for valleys (16 atoms, 23 bands, 92 irreducible k-points): 2 s on 4 vCPUs (AMD EPYC).", "Together these used 85 vCPU-minutes."]}}